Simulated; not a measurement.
{"molecule": "Ru(CO)4(PMe3)", "what": "The cross section and rate for the ionisation of tetracarbonyl(trimethylphosphine)ruthenium by electrons, with its polarisability, in the gas", "formula": "C7H9O4PRu", "ligands": {"CO": "carbonyl", "PMe3": "trimethylphosphine"}, "about": "Each species is calculated as one molecule in vacuum, in its lowest form found. Molecules are chosen to fill series, and some have never been made.", "series": ["The ions of M(CO)4(PMe3), in the gas", "The ions of Ru(CO)4L (L neutral), in the gas", "The ions of Ru(CO)ₙ(PMe3), in the gas"], "method": {"structure": "The lowest form found of the neutral, a singlet, from starts that the learned potential OrbMol-v2 proposed. It was relaxed in ωB97X-D3(BJ), in PySCF.", "cross_section": "The binary-encounter-Bethe (BEB) model of Kim and Rudd (Phys. Rev. A 50, 3954), a formula with no fitted constant, on the binding and kinetic energies of Hartree–Fock orbitals from PySCF 2.15.1. Those are in def2-TZVP. The level with the largest share (100%) of the orbital that ωB97X-D3(BJ)'s ion lacks is moved to ωB97M-V's vertical ionisation energy, as is any that lies above that, and the others keep Hartree–Fock's energies, which are often too deep. The rates depend strongly on those levels, so they're rougher than the peak. It's the total over all the ions that a collision gives, but leaves out excitation followed by autoionisation. Orbitals of like energies are listed together. Atoms beyond Ne have that basis uncontracted, and SBKJC core potentials, after Huo and Kim (Chem. Phys. Lett. 319, 576). Ionisation from those cores is left out.", "on_G₀W₀'s_levels": "The same sum, on ωB97X-D3(BJ)'s orbitals in that basis, with their binding energies from PySCF's G₀W₀ (density-fitted, by analytic continuation), and with no level moved. Each estimates a band of the photoelectron spectrum, without spin–orbit coupling, though beyond about 20 eV a real band often breaks up into satellites. Levels that DFT puts deeper than 40 eV only keep DFT's energies, and are marked so. A level's make-up is Löwdin's, in the free atoms' orbitals.", "dipole_and_polarisability": "ωB97M-V without its VV10 term, in PySCF, with all electrons in x2c-TZVPPall and diffuse functions. The polarisability is the electronic part alone, from the dipole in small static fields."}, "checks_against_measurements": ["On 1 measured peak cross section of a transition metal's compound, BEB on Hartree–Fock's levels is off by 0.30 Å² (2.0%), but that is too few to judge. BEB on G₀W₀'s levels is off by 9.7%.", "The rates, and the cross sections away from the peak, aren't checked.", "On 23 measured first photoelectron bands of transition metals' compounds (mostly closed shells), G₀W₀ is off by a mean of 0.25 eV (2.6%) and at most 0.7 eV, which passes the limit of 5% that was set beforehand. Their deeper levels aren't checked.", "On 16 measured polarisabilities (of hydrides, halides, three metallocenes and OsO4), ωB97M-V is off by a mean of 0.31 Å³ (3.6%), which passes the limit of 6% that was set beforehand, as do its trends. It had no case like this one, so this counts as unchecked."], "vertical_ionisation_energy_eV": {"ωB97M-V": 7.58, "PBE0-D3(BJ)": 7.67, "r²SCAN-D4": 7.73, "B2GP-PLYP-D3(BJ)": 7.94}, "Hartree–Fock_orbitals_[binding_eV,kinetic_eV,electrons]": [[8.4, 50.6, 4, "moved to the ionisation energy"], [11.1, 60.4, 4], [11.5, 30.5, 2], [13.7, 29.9, 4], [15.4, 28.0, 2], [15.8, 29.2, 4], [16.4, 35.3, 4], [16.5, 45.9, 2], [16.7, 52.8, 6], [17.1, 46.7, 4], [17.2, 38.4, 2], [17.5, 47.6, 10], [18.2, 43.6, 2], [20.6, 28.2, 2], [21.5, 68.4, 6], [22.1, 60.3, 2], [26.4, 33.6, 4], [29.0, 24.5, 2], [40.5, 77.2, 8], [60.3, 59.6, 6], [87.7, 37.2, 2], [308.0, 436.1, 14], [561.5, 794.4, 8]], "BEB_cross_section_Å²": {"8 eV": 0.15, "10 eV": 0.914, "12 eV": 1.77, "15 eV": 3.49, "20 eV": 7.96, "30 eV": 16.5, "50 eV": 24.3, "70 eV": 26.5, "100 eV": 26.5, "200 eV": 22.0, "500 eV": 13.3, "1000 eV": 8.2}, "its_peak": {"eV": 84, "Å²": 26.8}, "BEB_rate_coefficient_for_Maxwellian_electrons_m³_per_s": {"kT = 2 eV": {"value": 1e-15, "with_the_methods'_highest_and_lowest_ionisation_energies": [8.5e-16, 1e-15]}, "kT = 3 eV": {"value": 6e-15, "with_the_methods'_highest_and_lowest_ionisation_energies": [5.3e-15, 6e-15]}, "kT = 5 eV": {"value": 3.3e-14, "with_the_methods'_highest_and_lowest_ionisation_energies": [3.1e-14, 3.3e-14]}, "kT = 10 eV": {"value": 1.7e-13, "with_the_methods'_highest_and_lowest_ionisation_energies": [1.6e-13, 1.7e-13]}}, "on_G₀W₀'s_levels": {"G₀W₀_levels_[binding_eV,kinetic_eV,electrons,make-up]": [[7.6, 53.1, 4, "44% Ru 4d, 20% C 2p"], [9.4, 60.7, 4, "74% Ru 4d"], [10.6, 33.0, 2, "43% P 3p"], [12.7, 30.4, 4, "58% C 2p"], [14.4, 29.0, 2, "58% C 2p, 38% H 1s"], [14.6, 35.7, 4, "49% C 2p, 26% H 1s"], [14.7, 49.7, 6, "41% O 2p, 31% C 2p"], [15.0, 41.0, 4, "44% C 2p, 33% O 2p"], [15.1, 50.7, 8, "50% O 2p, 30% C 2p"], [15.5, 48.2, 6, "40% O 2p, 34% C 2p"], [15.8, 41.5, 4, "40% C 2p, 39% O 2p"], [16.1, 33.1, 2, "43% C 2p"], [18.2, 68.2, 4, "48% O 2p, 22% C 2s"], [18.3, 59.7, 2, "36% O 2p, 21% C 2s"], [18.6, 51.5, 2, "32% O 2p"], [18.9, 42.4, 2, "22% C 2s, 22% C 2p"], [23.2, 34.4, 4, "52% C 2s, 35% H 1s"], [25.1, 24.0, 2, "40% C 2s, 25% P 3s"], [34.0, 78.4, 8, "58% O 2s"], [53.4, 60.0, 6, "97% Ru 4p", "DFT's"], [76.8, 37.4, 2, "93% Ru 4s", "DFT's"], [281.7, 435.4, 14, "99% C 1s", "DFT's"], [524.8, 793.7, 8, "100% O 1s", "DFT's"]], "BEB_cross_section_Å²": {"8 eV": 0.122, "10 eV": 0.972, "12 eV": 2.21, "15 eV": 4.36, "20 eV": 10.8, "30 eV": 20.6, "50 eV": 29.0, "70 eV": 31.2, "100 eV": 30.9, "200 eV": 25.2, "500 eV": 15.2, "1000 eV": 9.28}, "its_peak": {"eV": 80, "Å²": 31.4}, "BEB_rate_coefficient_for_Maxwellian_electrons_m³_per_s": {"kT = 2 eV": 1.2e-15, "kT = 3 eV": 7.6e-15, "kT = 5 eV": 4.3e-14, "kT = 10 eV": 2.1e-13}, "agreement": "Its first level, at 7.63 eV, is within 1% of ωB97M-V's vertical ionisation energy without its spin–orbit shift. Its peak is 17% above that on Hartree–Fock's levels, and its rate at kT = 3 eV is 25% above theirs."}, "in_ωB97M-V": {"dipole_moment_D": 5.01, "mean_polarisability_Å³": 23.7}, "atoms_in_ωB97X-D3(BJ)_Å": "Ru 0.000 0.000 0.000; C -1.797 -0.199 0.662; O -2.880 -0.347 1.019; C 0.375 1.340 -1.331; O 0.584 2.108 -2.160; C 0.511 1.164 1.460; O 0.810 1.850 2.322; C 1.343 -1.305 0.446; O 2.130 -2.112 0.672; C -1.179 -3.050 -1.236; P -0.610 -1.405 -1.747; C 0.713 -1.761 -2.936; C -1.964 -0.789 -2.786; H -2.051 -2.940 -0.576; H -0.380 -3.546 -0.667; H -1.450 -3.669 -2.105; H 0.363 -2.430 -3.737; H 1.067 -0.817 -3.373; H 1.555 -2.230 -2.408; H -1.671 0.176 -3.223; H -2.206 -1.499 -3.592; H -2.852 -0.626 -2.160", "run_times": ["ωB97X-D3(BJ) relaxations of a neutral species, with its vibrations, and its single points in four functionals and with spin–orbit coupling, and its ions at that structure, its Hartree–Fock orbitals and its dipole in small fields, in PySCF (22 atoms): 2,111 s on 16 vCPUs (AMD EPYC).", "ωB97X-D3(BJ) single points of a neutral and its cation, with the neutral's Hartree–Fock orbitals and G0W0 levels, in PySCF (22 atoms): 875 s on 16 vCPUs (AMD EPYC)."]}